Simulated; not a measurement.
{"formula": "Ba2Ca7", "space_group": "P-31m", "property": "relaxed structure and formation energy", "method": {"name": "r²SCAN", "program": "dft", "known_error": "On alloys and other crystals with few anions or none in our tests, it missed measured formation enthalpies by 0.05 eV per atom and volumes by 1.5% on average. Its competing phases and elements may have used any of our builds. Put on one zero, their energies agreed within 0.13 meV per atom in nine of ten, but about one magnetic run in fifty ended in another state."}, "notes": ["A learned potential took the relaxation's first steps, and DFT finished it. No distortion of lower symmetry was looked for, except any that an order of spins or orbitals brings, so the crystal may be unstable against one.", "The hull is built from a list of measured and predicted phases of these elements, in the same method. Most of those were relaxed by a learned potential and then loosely by DFT, which in a few left the potential's cell as it was.", "The states at the Fermi level are averaged over about 0.1 eV.", "A label such as Ca1 counts that element's sites, in the structure's order.", "The formation energy is relative to bcc Ba and fcc Ca.", "Our list of phases has no other structure of this formula, so none was compared."], "caution": "Some of these results are doubtful; see the notes after them.", "values": {"formation_energy_eV_per_atom": 0.033, "energy_above_hull_meV_per_atom": 33, "cohesive_energy_eV_per_atom": 2.04, "band_gap_eV": 0.0, "states_at_fermi_level_per_eV_per_atom": 1.2, "unenhanced_sommerfeld_coefficient_mJ_per_K2_per_mol_of_atoms": 2.83, "density_g_per_cm3": 2.15, "volume_Å3_per_atom": 47.54, "magnetic_order": "antiferromagnetic", "kind_of_order_is_decided_in_this_method": true, "net_moment_μB_per_formula_unit": 0.0, "dimensions_of_bonding": 3, "is_polar": false, "nearest_neighbours_Å": {"Ca–Ca": 3.92, "Ba–Ba": 4.06, "Ba–Ca": 4.06}, "neighbours": {"Ba": "3 Ba at 4.06 Å and 9 Ca (3 at 4.06 and 6 at 4.15 Å) [cuboctahedron]", "Ca1": "6 Ba at 4.06 Å and 6 Ca at 4.12 Å [cuboctahedron]", "Ca2": "10 Ca at 3.92 to 4.12 Å and 2 Ba at 4.15 Å [cuboctahedron]"}, "lowest_mixture_of_other_formulas": [{"formula": "Ca", "share_of_atoms": 0.778}, {"formula": "Ba", "share_of_atoms": 0.222}], "energy_above_that_mixture_meV_per_atom": 33}, "structure": {"cell": {"a": 7.027, "c": 10.003}, "sites": [["Ba", "2c", "1/3", "2/3", 0], ["Ca", "1a", 0, 0, 0], ["Ca", "6k", 0.3276, 0, 0.3411]], "relaxed_in": "r²SCAN", "before_relaxation": {"source": "a calculated one from the Alexandria database", "space_group": "P-31m", "cell": {"a": 6.983, "c": 9.83}, "sites": [["Ba", "2c", "1/3", "2/3", 0], ["Ca", "1a", 0, 0, 0], ["Ca", "6k", 0.328, 0, 0.3414]]}}, "notes_on_the_results": {"notes": ["The relaxed crystal is itself among the listed phases, one from Alexandria.", "DFT often gives a metal weak moments that the real one lacks, so this one's may not be real."]}, "run_times": {"relaxation_and_ground_state": ["The learned potential PET-MAD, first guess at the structure, which DFT may not use (9 atoms): 11 s on 4 vCPUs (AMD EPYC).", "r²SCAN single point, 7 runs (9 atoms): from 15 s (81 k-points, light settings) to 66 s (81 k-points, spin-polarised, light settings) on 4 vCPUs (AMD EPYC), summing to 4.0 min.", "r²SCAN single point, 6 runs (18 atoms, spin-polarised, light settings): from 20 s (50 k-points) to 30 s (48 k-points) on 16 vCPUs (AMD EPYC), summing to 2.5 min.", "r²SCAN relaxation, 4 runs (spin-polarised): from 24 s (9 atoms, 245 k-points, 3 steps) to 48 s (18 atoms, 96 k-points, 3 steps) on 16 vCPUs (AMD EPYC), summing to 2.1 min.", "r²SCAN single point with band energies (18 atoms, 96 k-points, bands at 54 k-points, spin-polarised): 57 s on 16 vCPUs (AMD EPYC).", "Together these used 1.8 vCPU-hours."]}}